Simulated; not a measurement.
{"formula": "RbMnCl2F", "space_group": "P4/mmm", "property": "band gap", "method": {"name": "HSE06, without phonons or spin–orbit coupling", "program": "dft"}, "notes": ["Whether the gap is direct is judged in the zone of the magnetic cell, which is twice as large as the crystal's primitive cell and folds its bands.", "Excitations within a partly filled d shell can absorb light far below this gap.", "The remaining notes are on the crystal's structure and ground state.", "r²SCAN+U can choose the wrong magnetic order, or give one to a crystal that really has none."], "structure": {"cell": {"a": 5.211, "c": 4.121}, "sites": [["Rb", "1a", 0, 0, 0], ["Mn", "1d", 0.5, 0.5, 0.5], ["Cl", "2e", 0, 0.5, 0.5], ["F", "1c", 0.5, 0.5, 0]], "relaxed_in": "r²SCAN+U (U = 1.7 eV on Mn)", "starting_structure": "a calculated one from the Alexandria database"}, "values": {"band_gap_eV": 5.53, "gap_type": "indirect", "least_direct_gap_eV": 5.69, "sizes_of_the_largest_moments_within_atomic_spheres_μB": {"Mn": 4.16}}, "ground_state": {"method": "r²SCAN+U", "program": "dft", "energy_above_hull_meV_per_atom": 14, "band_gap_eV": 4.68, "magnetic_order": "antiferromagnetic"}, "notes_on_the_results": {"on_the_method": {"known_error": "We have no test on such salts of divalent manganese, and in our tests on ten ionic halides without moments, to which it gave 4 to 6 eV, HSE06 was 1.1 to 2.6 eV narrower than the measured band gap."}}, "run_times": {"this_property": ["HSE06 single point with band energies (10 atoms, 3×3×3 k-mesh, bands at 4 k-points, spin-polarised): 23 s on 16 vCPUs (AMD EPYC)."]}}